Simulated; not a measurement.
{"formula": "SrRhRuO6", "space_group": "P312", "property": "Mössbauer parameters", "of": {"nucleus": "99Ru"}, "method": {"name": "r²SCAN", "program": "dft", "known_error": "In our tests its isomer shifts missed 11 measured ones by 0.06 mm/s on average, of a range of 1.9."}, "notes": ["The parameters are for atoms at rest. Velocities are for the γ ray of 89.4 keV. The coupling is eQVzz, for the excited level's tabulated quadrupole moment Q of +231 mb (Stone, IAEA, INDC(NDS)-0833, 2021).", "The hyperfine field rests on the calculated magnetic order, leaves out its orbital and dipolar parts, which can be as large, and isn't given as a value. In our tests on two oxides, with parallel spins, it was 0.9 and 2.9 times the measured one.", "The isomer shift is against Ru metal, from the density at the nucleus by a straight line that is fitted to the measured shifts of 11 sites. Four of those are complex ions, which we calculated in salts of our own choice. We haven't compared this nucleus's calculated couplings with measured ones.", "The gradients are those of the magnetic state, whose order, uneven filling of the orbitals or slight distortion can give a site a gradient or an asymmetry that the structure's symmetry forbids.", "The gradient at Ru depends on how its open d shell is filled, which spin–orbit coupling, left out here, can change. In our tests on four salts of Fe with nearly degenerate d orbitals, the splittings were mostly 1.6 to 3 times too large.", "The remaining notes are on the crystal's structure and ground state.", "The ground state leaves out spin–orbit coupling, which is strong on Rh and Ru, and can change or remove the moments, and with them the order and any gap.", "r²SCAN can choose the wrong magnetic order, or give one to a crystal that really has none."], "caution": "The crystal's structure or ground state is in some doubt; see the notes after the results.", "values": {"sites": {"Ru": {"isomer_shift_mm_per_s": 0.2, "quadrupole_coupling_mm_per_s": 0.07, "Vzz_1e21_V_per_m2": 0.96, "asymmetry": 0, "Vzz_axis": "along c", "contact_hyperfine_field_T": null}}}, "structure": {"cell": {"a": 5.214, "c": 5.233}, "sites": [["Sr", "1a", 0, 0, 0], ["Rh", "1d", "1/3", "2/3", 0.5], ["Ru", "1f", "2/3", "1/3", 0.5], ["O", "6l", 0.3868, 0.0049, 0.2975]], "relaxed_in": "r²SCAN", "starting_structure": "a calculated one from the Alexandria database"}, "ground_state": {"method": "r²SCAN", "program": "dft", "energy_above_hull_meV_per_atom": 28, "magnetic_order": "antiferromagnetic"}, "notes_on_the_results": {"notes": ["At Ru the calculation gives a contact hyperfine field of size 36.1 T.", "By Löwdin's projections, Ru's d orbitals hold 5.95 electrons, and dxy + dx²−y² − (dxz + dyz)/2 − dz² is 0.00, with z along the axis of Vzz. These counts move charge from anions to cations, so they compare only between sites with like neighbours, and to about 0.03 electron. A positive imbalance makes Vzz more positive, but uneven p orbitals, which aren't counted, often outweigh it.", "The remaining notes are on the crystal's structure and ground state.", "Without a U, the gap in r²SCAN of a compound with moments on an open d shell can be several times too narrow."]}, "run_times": {"this_property": ["r²SCAN single point with electric field gradients (18 atoms, 500 k-points, spin-polarised): 27 s on 16 vCPUs (AMD EPYC).", "r²SCAN single point (18 atoms, 500 k-points, spin-polarised): 27 s on 16 vCPUs (AMD EPYC).", "Together these used 14 vCPU-minutes."]}}